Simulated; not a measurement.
{"material": "amorphous Ag₂₃Sb₂₃Se₂₇Te₂₇", "nominal_atomic_percent": {"Ag": 23.0, "Sb": 23.0, "Se": 27.0, "Te": 27.0}, "how_its_cells_were_made": "The learned potential PET-MAD-S 1.6 cooled 6 melts of about 100 atoms (starting temperature 900 to 1200 K) at 7.4 to 9.3 K/ps, under 1 GPa and with its pressure corrected to DFT's, to 45% of their starting temperature, and then to 300 K in a few ps. VASP, in r²SCAN+rVV10 without spin, then relaxed each glass's atoms and volume at 0 K. The melts were cooled under a load, which was chosen to bring six trial glasses near their measured densities. So fast a quench leaves more disorder than a real glass has, and the composition may really crystallise or unmix.", "cell": "Number 3 of 6. One cell's values scatter about the glass's.", "atoms_in_the_cell": {"Ag": 23, "Sb": 23, "Se": 27, "Te": 27}, "structure": {"method": "A learned potential's quench, last relaxed in r²SCAN+rVV10 by our DFT code.", "cubic_cell_side_angstrom": 14.275, "positions_angstrom": {"Ag": [[12.63, 2.22, 4.78], [12.14, 7.96, 6.37], [5.2, 6.11, 2.45], [0.63, 1.05, 1.5], [14.26, 0.56, 6.43], [7.15, 2.35, 0.3], [6.16, 4.39, 10.77], [2.17, 9.88, 6.77], [11.26, 4.45, 5.9], [11.27, 9.9, 8.47], [6.4, 3.99, 7.89], [6.36, 0.42, 6.21], [4.42, 9.05, 8.29], [5.85, 4.52, 4.81], [3.38, 0.73, 5.55], [9.89, 3.51, 0.83], [11.15, 5.36, 12.92], [0.71, 7.5, 0.22], [0.71, 8.06, 5.03], [9.88, 2.9, 3.79], [9.87, 9.16, 2.95], [9.09, 13.87, 6.97], [5.13, 6.44, 7.01]], "Sb": [[9.36, 5.91, 8.9], [12.37, 6.17, 2.8], [13.38, 12.08, 9.23], [3.24, 6.26, 10.78], [7.66, 10.48, 9.11], [8.83, 6.82, 4.44], [14.19, 1.29, 10.32], [1.16, 11.58, 3.79], [5.6, 10.93, 4.94], [4.19, 0.84, 9.54], [8.1, 0.65, 10.45], [11.25, 1.51, 13.29], [6.44, 8.65, 0.29], [11.95, 11.64, 5.6], [4.49, 1.77, 2.85], [13.98, 7.75, 9.88], [12.5, 12.11, 13.7], [14.13, 4.3, 7.95], [3.01, 2.42, 12.99], [8.46, 12.96, 2.92], [2.11, 4.34, 4.63], [2.68, 11.57, 0.34], [8.57, 11.54, 13.12]], "Se": [[6.92, 2.63, 3.02], [13.75, 10.36, 7.17], [6.64, 8.32, 11.99], [0.92, 6.65, 11.98], [0.65, 6.61, 2.67], [1.11, 1.98, 4.31], [0.17, 10.66, 11.04], [5.9, 1.86, 11.3], [6.55, 11.24, 0.49], [12.15, 7.15, 0.37], [9.68, 2.89, 10.95], [7.7, 1.66, 7.96], [10.47, 11.09, 0.8], [9.91, 7.18, 11.2], [5.69, 11.31, 7.57], [9.64, 12.04, 8.72], [4.71, 1.05, 0.36], [6.71, 6.31, 9.16], [6.01, 13.43, 4.03], [13.48, 5.73, 5.85], [13.52, 13.3, 4.32], [2.46, 2.71, 10.01], [3.43, 4.14, 2.32], [12.48, 0.03, 0.88], [12.52, 5.53, 9.55], [1.01, 13.8, 8.6], [2.31, 13.37, 2.18]], "Te": [[3.65, 7.62, 0.58], [3.61, 9.86, 2.39], [2.48, 7.27, 7.22], [12.21, 2.24, 7.59], [8.54, 0.01, 13.61], [9.3, 7.8, 0.65], [8.01, 5.51, 1.78], [12.19, 3.36, 2.27], [8.45, 4.16, 12.84], [8.62, 4.35, 5.8], [0.15, 10.39, 0.77], [13.32, 3.53, 12.56], [4.3, 8.94, 11.14], [11.82, 9.07, 11.11], [6.37, 12.25, 10.91], [2.95, 12.34, 5.9], [1.17, 0.02, 12.62], [3.48, 13.07, 11.4], [0.94, 3.58, 0.36], [8.59, 10.79, 4.74], [4.05, 3.23, 6.48], [12.51, 9.41, 3.95], [11.71, 14.06, 11.02], [9.5, 8.16, 7.18], [10.13, 0.22, 4.54], [4.48, 5.2, 13.04], [6.09, 7.53, 4.67]]}}, "density": {"method": "The volume that VASP's r²SCAN+rVV10 gave after the learned potential's quench.", "known_error": "It was about 4% under the measured density in 32 chalcogenide glasses and films.", "g_per_cm3": 6.2}, "thermal_conductivity": {"method": "Calculated by the harmonic theory of Allen and Feldman, in r²SCAN+rVV10 without spin, by our plane-wave PAW DFT code. That relaxed the cell's atoms again at its volume, to 0.003 eV/Å, and found its force constants by perturbation theory, at 420 eV and Γ. They were interpolated to 4×4×4 wavevectors. The long-ranged forces of the Born charges are left out in this cell, where the filled and empty levels at that k-point, which may be a defect's, lie within 0.5 eV, and the levels there are smeared by 0.05 eV. A mode's diffusivity sums its couplings to the others by the heat flux, and we gave that sum's delta function a Gaussian's standard deviation of 0.3 meV, which is four spacings of the lower half of the modes. The modes have Bose–Einstein statistics, and the structure is frozen at every temperature. Anharmonicity, the long free paths of sound waves, any electrons' heat and a film's interfaces are left out.", "known_error": "It usually reads low, and it failed its check on changes. For about 35 chalcogenide glasses and films at room temperature, it gave a median of about 0.75 of the measured value, and 0.6 to 1.15 for eight in ten. Most bulk selenides read about 0.7, as did Ge₂Sb₂Te₅, the best-measured film, while one laboratory's films and two Te-rich glasses mostly read high. It followed the changes among bulk Ge–Ga–Se glasses, but among like tellurides it did worse than assuming none. Other temperatures are unchecked, and many such glasses soften or crystallise below 600 K.", "at_300_k_w_per_m_k": 0.179, "along_x_y_and_z_at_300_k_w_per_m_k": [0.196, 0.167, 0.174], "by_temperature_w_per_m_k": {"100 K": 0.166, "150 K": 0.173, "200 K": 0.177, "250 K": 0.178, "300 K": 0.179, "400 K": 0.18, "500 K": 0.18, "600 K": 0.18}, "notes_on_the_results": {"cautions": ["Its response to a field was very uneven, or off by over 10% by the program's estimate, so it was run again without the field."]}}, "run_times": ["r²SCAN+rVV10 relaxation, perturbation theory with a field and Allen–Feldman sums in our DFT code (100 atoms): 3,589 s on 16 vCPUs (AMD EPYC).", "r²SCAN+rVV10 relaxation, perturbation theory and Allen–Feldman sums in our DFT code (100 atoms): 3,922 s on 16 vCPUs (AMD EPYC)."]}